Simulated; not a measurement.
{"formula": "KCoMoCl6", "space_group": "C2", "property": "effective masses", "method": {"name": "r²SCAN+U+rVV10 without spin–orbit coupling or phonons, as the bare bands' conductivity masses, averaged over each edge's carriers at 300 K", "program": "The DFT code and BoltzTraP2 26.3.1"}, "notes": ["A carrier's mass is the harmonic mean over directions.", "The distance to the next band is the least at one k-point, among the states within 0.1 eV of the edge.", "A density-of-states mass is that of one band with both spins which would hold as many carriers.", "The moments are held in their order, which a real crystal may have lost at 300 K. Another order, even of nearly the same energy, can halve or double a heavy mass.", "Values are capped at 50 mₑ. A heavier mass is only rough, and the interpolation's noise can make it far too light.", "These masses can depend strongly on the U, and with the same U two codes differed by a quarter in one of our tests. Real carriers in such a crystal may hop as small polarons, which are left out.", "Coordinates of k are in the reciprocal axes of the conventional cell.", "The remaining notes are on the crystal's structure and ground state.", "The crystal's structure is within 0.1 Å of space group P312.", "r²SCAN+U+rVV10 can choose the wrong magnetic order, or give one to a crystal that really has none.", "With a U, an order of the d orbitals can distort a crystal far more than it really does."], "caution": "Some of these results are doubtful; see the notes after them.", "structure": {"cell": {"a": 6.327, "b": 11.028, "c": 6.84, "beta": 90.1}, "sites": [["K", "2a", 0, 0, 0], ["Co", "2b", 0, 0.6669, 0.5], ["Mo", "2b", 0, 0.3338, 0.5], ["Cl", "4c", 0.1324, 0.5014, 0.706], ["Cl", "4c", 0.1787, 0.8182, 0.7035], ["Cl", "4c", 0.1827, 0.1813, 0.7047]], "relaxed_in": "r²SCAN+U+rVV10 (U = 2.3 eV on Co and 2.7 eV on Mo)", "starting_structure": "a calculated one from the Alexandria database"}, "values": {"electron_mass_mₑ": "over 50", "electron_masses_by_direction_mₑ": {"at 18° from [101]": "over 50", "along b": "over 50", "at 22° from [10−1]": "over 50"}, "electron_density_of_states_mass_mₑ": 21, "effective_density_of_conduction_states_at_300_K_per_cm3": 2.5e+21, "conduction_bottom_at": "near k = (0.34, 0.99, −0.33)", "distance_to_the_next_conduction_band_of_its_spin_eV": 0.66, "distance_to_the_conduction_bottom_of_the_other_spin_eV": 1.16, "hole_mass_mₑ": 3.5, "hole_masses_by_direction_mₑ": {"at 11° from a": 2.5, "along b": 3.9, "at 11° from the normal to the ab plane": 4.8}, "hole_density_of_states_mass_mₑ": 2.1, "effective_density_of_valence_states_at_300_K_per_cm3": 7.4e+19, "valence_top_at": "zone-boundary point k = (0, 1, 0)", "distance_to_the_next_valence_band_of_its_spin_eV": 0.08, "distance_to_the_valence_top_of_the_other_spin_eV": 0.63}, "ground_state": {"method": "r²SCAN+U+rVV10", "program": "dft", "energy_above_hull_meV_per_atom": 13, "magnetic_order": "ferrimagnetic"}, "notes_on_the_results": {"notes": ["Electrons, whose edge lies at a point near k = (0.34, 0.99, −0.33): 280 mₑ at 18° from [101], 340 along b and 470 at 22° from [10−1], with a harmonic mean of 350. Their density-of-states mass, that of one band with both spins which would hold as many carriers as all their valleys do, is 21.4 mₑ. At the edge's own wavevector, the next band of its spin lies 0.76 eV higher. Among the states within 0.1 eV of the edge, that vertical distance falls to about 0.66 eV. The other spin's edge lies about 1.16 eV higher.", "The remaining notes are on the crystal's structure and ground state.", "The crystal's relaxation began in space group P312 with 9 atoms in the primitive cell, and didn't keep that symmetry.", "The gap in r²SCAN+U+rVV10 may be too narrow, but a U on Mo or W can also open a gap in a crystal that is really a metal."], "on_the_method": {"known_error": "We have no test on magnets or on bands as narrow as its electrons' and holes', whose masses depend strongly on the functional and the U, and whose real carriers often hop as small polarons."}}, "run_times": {"this_property": ["r²SCAN+U+rVV10 single point with band energies, 5 runs (9 atoms, 192 k-points, spin-polarised): from 29 s (bands at 1 k-point) to 64 s (bands at 320 k-points) on 16 vCPUs (Intel Xeon), summing to 3.5 min.", "BoltzTraP2, band interpolation and Boltzmann transport (9 atoms, 4 bands, 336 irreducible k-points): 3 s on 4 vCPUs (AMD EPYC).", "Together these used 56 vCPU-minutes."]}}